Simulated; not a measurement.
{"formula": "CaCu2S2", "space_group": "P-3m1", "property": "dielectric response", "method": {"name": "r²SCAN perturbation theory, at 0 K", "program": "dft"}, "notes": ["Our six compounds of Cu had electronic permittivities 15 to 38% too high.", "The indices and the reflectance, at normal incidence, hold well below the gap and above the vibrations, and the polarisability is by Clausius and Mossotti's relation. A single permittivity is a mean over directions, and the single index and the reflectance follow from the mean electronic permittivity. The principal indices are listed lowest first, and the birefringence is their spread.", "Tensors have x along a and y in the plane of a and b, and a Born tensor is that of the atom at its site's listed position, with a row for each direction of the field.", "The listed frequencies are harmonic, at Γ and transverse, with each degenerate set given once. Stability away from Γ wasn't calculated.", "The remaining notes are on the crystal's structure and ground state.", "r²SCAN puts Cu's and Ag's filled d levels too high, so such a compound's gap is typically 0.6 to 1.1 eV too narrow, and can close."], "caution": "Some of these results are doubtful; see the notes after them.", "values": {"static_permittivity": 12.5, "electronic_permittivity": 7.41, "ionic_permittivity": 5.12, "refractive_index": 2.72, "principal_refractive_indices": [2.707, 2.707, 2.751], "birefringence": 0.044, "reflectance_below_the_gap": 0.214, "electronic_polarisability_Å3_per_formula_unit": 13.9, "static_permittivity_tensor": [[12.3, 0, 0], [0, 12.3, 0], [0, 0, 13.0]], "electronic_permittivity_tensor": [[7.33, 0, 0], [0, 7.33, 0], [0, 0, 7.57]], "born_charges_e": [{"site": "Ca", "mean": 2.66, "tensor": [[2.38, 0, 0], [0, 2.38, 0], [0, 0, 3.2]]}, {"site": "Cu", "mean": 0.78, "tensor": [[0.87, 0, 0], [0, 0.87, 0], [0, 0, 0.59]]}, {"site": "S", "mean": -2.11, "tensor": [[-2.07, 0, 0], [0, -2.07, 0], [0, 0, -2.18]]}], "infrared_active_frequencies_cm-1": [120, 165, 229, 257], "permittivity_that_each_adds": [0.17, 0.3, 3.13, 1.52], "other_optical_frequencies_cm-1": [74, 100, 229, 308], "highest_polar_longitudinal_frequency_cm-1": 328}, "structure": {"cell": {"a": 3.894, "c": 6.506}, "sites": [["Ca", "1a", 0, 0, 0], ["Cu", "2d", "1/3", "2/3", 0.3744], ["S", "2d", "1/3", "2/3", 0.7412]], "relaxed_in": "r²SCAN", "starting_structure": "a measured one from the Crystallography Open Database"}, "ground_state": {"method": "r²SCAN", "program": "dft", "energy_above_hull_meV_per_atom": 17, "magnetic_order": "none"}, "notes_on_the_results": {"notes": ["The k-mesh may be coarse for the vibrations. It wasn't refined further, since a small error in their forces would change the static permittivity by under 4%.", "Of the 5.12 that the ions add to the mean permittivity, 3.13 comes from the vibration at 229 cm⁻¹ (kinetic energy 55% S and 43% Ca) and 1.52 from that at 257 cm⁻¹ (66% Ca and 33% S). The lowest vibration that adds 0.1 or more is at 120 cm⁻¹ (43% Cu, 40% Ca and 18% S), and adds 0.17. The polar vibrations' mean frequency, weighted by what each adds and taken over inverse squares, is 220 cm⁻¹.", "The lowest optical vibration's kinetic energy is 88% Cu and 12% S, and the highest one's 98% S.", "The structure's symmetry forbids piezoelectricity.", "The remaining notes are on the crystal's structure and ground state.", "Only estimates put some other structures of this formula higher, so one may still be lower. They rest partly on a stored DFT result in the DFT code's r²SCAN+rVV10, shifted by a fit to the scale of the DFT code's r²SCAN, and partly on a structure that a learned potential relaxed, and DFT didn't."], "on_the_method": {"known_error": "In our tests against measurements, in r²SCAN, electronic permittivities over 5, in transition metals' compounds, were typically 16% too high (12 crystals), and static ones under 20 in those compounds were 13% off (10, mostly measured at room temperature)."}}, "run_times": {"this_property": ["r²SCAN DFPT Γ-point phonons, permittivity and Born charges with their ground state (5 atoms, 196 k-points, 196-point k-mesh for the density and further k-points of its own for the field's response): 46 s on 4 vCPUs (AMD EPYC)."]}}